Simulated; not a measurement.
{"formula": "Sr2BiNbO6", "space_group": "P4mm", "property": "effective masses", "method": {"name": "r²SCAN without spin–orbit coupling or phonons, as the bare bands' conductivity masses, averaged over each edge's carriers at 300 K", "program": "The DFT code and BoltzTraP2 26.3.1", "known_error": "Without spin–orbit coupling, masses in compounds of Tl, Pb, Bi, Po or At can be far off, and in our tests on two lead chalcogenides were about four times the measured ones or more."}, "notes": ["A carrier's mass is the harmonic mean over directions.", "The distance to the next band is the least at one k-point, among the states within 0.1 eV of the edge.", "Spin–orbit coupling on its heavy atoms can change the masses markedly.", "Coordinates of k are in the reciprocal axes of the conventional cell.", "The remaining notes are on the crystal's structure and ground state.", "With spin–orbit coupling a gap in r²SCAN is usually too narrow, so it needn't be nearer the real one than the gap without."], "values": {"electron_mass_mₑ": 2.6, "electron_masses_by_direction_mₑ": {"in the ab plane": 2.1, "along c": 6.0}, "electron_density_of_states_mass_mₑ": 6.1, "effective_density_of_conduction_states_at_300_K_per_cm3": 3.8e+20, "conduction_bottom_at": "near k = (0.26, 0, 0)", "distance_to_the_next_conduction_band_eV": 0.05, "hole_mass_mₑ": 0.58, "hole_masses_by_direction_mₑ": {"in the ab plane": 6.8, "along c": 0.2}, "hole_density_of_states_mass_mₑ": 1.9, "effective_density_of_valence_states_at_300_K_per_cm3": 6.6e+19, "valence_top_at": "A", "distance_to_the_next_valence_band_eV": 1.92}, "structure": {"cell": {"a": 5.82, "c": 4.813}, "sites": [["Sr", "2c", 0.5, 0, 0], ["Bi", "1a", 0, 0, 0.4258], ["Nb", "1b", 0.5, 0.5, 0.4224], ["O", "1a", 0, 0, 0.8746], ["O", "1b", 0.5, 0.5, 0.8048], ["O", "4d", 0.2725, 0.2725, 0.3076]], "relaxed_in": "r²SCAN", "starting_structure": "a calculated one from the Alexandria database"}, "ground_state": {"method": "r²SCAN", "program": "dft", "energy_above_hull_meV_per_atom": 120, "magnetic_order": "none"}, "notes_on_the_results": {"notes": ["The remaining notes are on the crystal's structure and ground state.", "Another structure of this formula, one from the Materials Project in space group Pn-3, lies 42 meV per atom below the crystal.", "Without spin–orbit coupling, a wide gap in r²SCAN of an oxide of Bi is typically within about 10% of the measured edge of absorption."]}, "run_times": {"this_property": ["r²SCAN single point with band energies, 2 runs (10 atoms, 54 k-points): 11 s (bands at 1 k-point) and 32 s (bands at 42 k-points) on 4 vCPUs (Intel Xeon).", "r²SCAN single point with band energies, 5 runs (10 atoms, 54 k-points): from 8 s (bands at 249 k-points) to 21 s (bands at 320 k-points) on 16 vCPUs, summing to 60 s.", "BoltzTraP2, band interpolation and Boltzmann transport (10 atoms, 5 bands, 713 irreducible k-points): 30 s on 4 vCPUs (AMD EPYC).", "Together these used 21 vCPU-minutes."]}}